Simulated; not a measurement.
{"formula": "AgCuGeSe3", "space_group": "Cc", "property": "point defect", "of": {"defect": "F on Se's site", "site": ["Se", "4a", 0.4028, 0.2474, 0.103]}, "method": {"name": "HSE06 supercell at one k-point, with the atoms held where r²SCAN left them after a search in PBEsol, and corrected for its size", "program": "VASP 6.6.1, with our DFT code for the band gap and the permittivities, and pydefect 0.10.1 for the correction", "known_error": "Twenty donors' levels were 0.13 eV from measured ones on average, but the eight deeper than 0.1 eV were 0.3 off and the worst 1.2; those tests had no host whose gap r²SCAN closes."}, "notes": ["Charges from +1 to −1 were calculated, in a supercell of 48 atoms whose images lie 10.8 Å apart. There, at one mean-value k-point, away from Γ, VASP relaxed 13 defect structures with PBEsol, and then, with r²SCAN, the best at each charge that the defect held. A relaxation stops, often at its first step in the second functional, once it is predicted to gain under 4 meV more in the first or 8 meV in the second, and that gain is counted. One that runs out of steps may have up to 50 meV left. The size correction (after Kumagai and Oba) uses a static permittivity of 12.9 to 15.9 by axis, from our DFT code's perturbation theory with r²SCAN. That functional gives this crystal a direct gap of only 0.15 eV, so the permittivity is a rough one, from a coarse k-mesh that avoids the points of high symmetry. Of three sites it is on the one that is lowest at a charge of +1, by 0.09 and 0.47 eV in PBEsol. Its other charges were started only there, and on another site its levels may differ.", "Only the nearest neighbours are listed, so longer bonds may be left out.", "The remaining notes are on the crystal's structure and ground state.", "r²SCAN puts Cu's and Ag's filled d levels too high, so such a compound's gap is typically 0.6 to 1.1 eV too narrow, and can close."], "caution": "Some of these results are doubtful; see the notes after them.", "structure": {"cell": {"a": 7.029, "b": 12.172, "c": 7.079, "beta": 111.36}, "sites": [["Ag", "4a", 0, 0.2505, 0], ["Cu", "4a", -0.0023, 0.0849, 0.4864], ["Ge", "4a", 0.0222, 0.417, 0.5151], ["Se", "4a", 0.3703, 0.0724, 0.6349], ["Se", "4a", 0.3823, 0.4305, 0.6252], ["Se", "4a", 0.4028, 0.2474, 0.103]], "relaxed_in": "r²SCAN", "starting_structure": "a calculated one from the Materials Project"}, "values": {"host_band_gap_eV": 0.45, "stable_charges": [1, 0], "further_charges_may_be_stable": true, "transition_levels": [{"charges": "+1/0", "above_valence_band_eV": null, "below_conduction_band_eV": null}]}, "ground_state": {"method": "r²SCAN", "program": "our DFT code", "energy_above_hull_meV_per_atom": 20, "magnetic_order": "none"}, "notes_on_the_results": {"notes": ["VASP then ran HSE06 on three of the defect's structures and on the perfect cell, with the atoms held. Those are the states that were stable in r²SCAN or might become so, and the hybrid hasn't tested any other charge. The valence-band top is the perfect cell's highest level, moved by r²SCAN's step from its k-point to the true top, and the gap of 0.5 eV is HSE06's by our DFT code.", "As the Fermi level rises through the gap, the defect's charge goes from +1 to 0. (+1/0) isn't settled: at a charge of 0, not every starting structure settled in the search for a distortion that traps its electron. It isn't known whether the defect can turn negative.", "Counting from the valence-band top, the study from r²SCAN's energies, in the same gap, has (+1/0) not settled.", "At a charge of +1, it has 1 Ge at 1.76 Å, where Se had 1 Ge at 2.34 Å, 1 Cu at 2.39 Å and 2 Ag at 2.65 Å (of which 2 Ag are now 3.48 to 3.59 Å away and 1 Cu is now 3.43 Å away), and lies 0.8 Å off the site.", "In HSE06 some of the charge is in a band at a charge of 0, so that state is left out.", "These further numbers aren't settled. A state at a charge of 0 isn't counted, since some of the charge is in a band. If it is counted, then by HSE06's own states, at +1, 0 and −1, (+1/0) lies 0.41 eV inside the conduction band. The energy of so spread an electron depends on the cell. At its one k-point, the perfect crystal's lowest empty level lies 0.65 eV above the conduction-band bottom, and the electron gains up to 0.12 eV by exchange with itself."]}, "run_times": {"this_property": ["Our DFT code, r²SCAN single point (12 atoms, 32 k-points): 19 s on 4 vCPUs (AMD EPYC).", "Our DFT code, HSE06 single point with band energies, 2 runs (12 atoms, 63 k-points): 5.2 min (bands at 4 k-points) and 10 min (bands at 5 k-points) on 16 vCPUs.", "Our DFT code, HSE06 single point (12 atoms, 63 k-points): 2.1 min on 16 vCPUs (AMD EPYC).", "Our DFT code, r²SCAN single point with band energies (12 atoms, 4×4×4 k-mesh, bands at 4 k-points): 10 s on 16 vCPUs (Intel Xeon).", "Our DFT code, r²SCAN DFPT permittivity and Born charges with their ground state (12 atoms, 3×3×3 k-mesh): 13 min on 4 vCPUs (AMD EPYC).", "Our DFT code, r²SCAN DFPT Γ-point phonons with their ground state (12 atoms, 3×3×3 k-mesh): 2.2 min on 4 vCPUs (AMD EPYC 9R45).", "pydefect, finite-size charge corrections, 14 runs: 2 s each on 4 vCPUs, summing to 28 s.", "Its runs, timed or not, include those on the perfect crystal, and the semilocal search for the defect's structures."]}}